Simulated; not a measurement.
{"formula": "Ag2Mo2O7", "space_group": "P-1", "property": "point defect", "of": {"defect": "interstitial Ag"}, "method": {"name": "r²SCAN supercell at one k-point, searched from several starting structures in PBEsol, relaxed in VASP, given its energies by single points in our DFT code, corrected for its size, and set against HSE06's band edges", "program": "VASP 6.6.1 for the supercells' structures, with our DFT code for their energies, our DFT code for the band edges and the permittivity, and pydefect 0.10.1 for the correction", "known_error": "This sort of defect wasn't checked systematically, but donors' levels deeper than 0.1 eV were 0.4 eV from measured ones on average, and anion vacancies' 0.6 eV; formation energies were 0.5 eV off for Schottky and Frenkel pairs, nearly all in halides, and a like calculation of neutral oxygen vacancies was 0.8 eV off. All those tests but the oxygen vacancies' had VASP's energies for the supercells, and not our DFT code's. The cells weren't relaxed again in our DFT code, which would usually change the energies only slightly. A capture's relaxation and emission peak are more sensitive to that."}, "notes": ["Charges from +3 to −1 were calculated, in a supercell of 88 atoms whose images lie 10.0 Å apart. There, at one mean-value k-point, away from Γ, VASP relaxed nine defect structures with PBEsol, and then, with r²SCAN, the best at each charge that the defect held. A relaxation stops, often at its first step in the second functional, once it is predicted to gain under 4 meV more in the first or 8 meV in the second, and that gain is counted. One that runs out of steps may have up to 50 meV left. The size correction (after Kumagai and Oba) uses a static permittivity of 10 to 24 by axis.", "Where Ag has a partly filled d or f shell, its levels are less sure, since r²SCAN misplaces such a shell.", "Only its likeliest places were calculated, so a lower one may have been missed. Only the nearest neighbours are listed, so longer bonds may be left out. In such a compound of Mo, HSE06's gap may be too wide as well as too narrow, and the levels' depths err with it. The edges' error also passes into the formation energies of charged states, and of those with a shallow or localised carrier.", "The remaining notes are on the crystal's structure and ground state.", "r²SCAN puts Cu's and Ag's filled d levels too high, so such a compound's gap is typically 0.8 to 1.5 eV too narrow, and can close."], "caution": "Some of these results are doubtful; see the notes after them.", "values": {"host_band_gap_eV": 3.08, "stable_charges": [1, 0], "further_charges_may_be_stable": true, "transition_levels": [{"charges": "+1/0", "above_valence_band_eV": 2.6, "below_conduction_band_eV": 0.49, "kind": "electron localised at the defect"}], "formation_energy_with_fermi_level_at_valence_band_top_eV": {"+1": -0.84, "0": 1.75}, "formation_energy_with_fermi_level_in_mid_gap_eV": 0.7, "growth_for_these_energies": {"chemical_potentials_from_elements_at_0_K_eV": {"Ag": 0.0}, "in_equilibrium_with": ["elemental Ag", "solid Ag₄Mo₅O₁₇ (structure by analogy)"]}, "unpaired_electrons": {"+1": 0, "0": 1}, "capture_of_a_carrier": {"charge_before": 0, "captures": "hole", "zero_phonon_line_eV": 2.6, "relaxation_energy_eV": 0.52, "mean_phonon_energy_meV": 69, "huang_rhys_factor": null, "classical_barrier_to_nonradiative_capture_eV": 2.05, "emission_peak_if_radiative_eV": 2.07, "emission_width_at_300_K_eV": 0.48}}, "structure": {"cell": {"a": 6.07, "b": 7.523, "c": 7.672, "alpha": 111.51, "beta": 92.5, "gamma": 113.14}, "sites": [["Ag", "2i", 0.2061, 0.2135, 0.2255], ["Ag", "2i", 0.2266, 0.7286, 0.5428], ["Mo", "2i", 0.2408, 0.7295, 0.0433], ["Mo", "2i", 0.3293, 0.3247, 0.7472], ["O", "2i", 0.075, 0.3789, 0.8928], ["O", "2i", 0.1388, 0.7502, 0.8383], ["O", "2i", 0.1669, 0.0537, 0.6667], ["O", "2i", 0.2501, 0.3902, 0.5647], ["O", "2i", 0.3571, 0.6409, 0.2682], ["O", "2i", 0.374, 0.9904, 0.2174], ["O", "2i", 0.4955, 0.3347, 0.0329]], "relaxed_in": "r²SCAN", "starting_structure": "a measured one from the Crystallography Open Database"}, "ground_state": {"method": "r²SCAN", "program": "our DFT code", "energy_above_hull_meV_per_atom": 0, "magnetic_order": "none"}, "notes_on_the_results": {"notes": ["Aligned by the mean electrostatic potential, HSE06's valence-band top lies 0.75 eV below r²SCAN's, and its conduction-band bottom 0.34 eV above r²SCAN's, whose gap is 2.00 eV with the supercell's settings. Unless it is said below, a deep level stays put while those edges move, so its depth changes by that edge's shift.", "The formation energies and levels are from single points in our DFT code with r²SCAN, at the same k-point, on the structures that VASP relaxed: the perfect cell's and the defect's at a charge of +1, and also as the trapped electron distorts it. The elements' energies are our DFT code's too, as the chemical potentials are. The structures, the spins, the orbitals that decide which states count and the relaxation that follows a capture are VASP's. So are r²SCAN's own gap and band edges above, and the energy by which the perfect crystal traps a carrier, which therefore compares only roughly with the energies here.", "At the level (+1/0) the electron is localised on a single Mo (one with 6 O neighbours). Its energy is taken from the orbital that it fills, in the distorted cell with that orbital empty, since r²SCAN would spread it out, and moves with the conduction-band bottom from r²SCAN to HSE06. It isn't known whether the defect can turn negative, since no starting structure put a second electron into the first one's distortion.", "At a charge of +1, it has 4 O at 2.18 to 2.48 Å, and 2 Ag atoms have moved 1.1 to 1.3 Å away from it. At a charge of 0 the defect has the localised electron. 51% of its orbital is on one Mo, with 9% on one O and 12% in all on two more Mo nearby. The first Mo's 6 bonds to O, of 1.71 to 2.31 Å, change by between −0.10 and +0.10 Å. Farther out, one Ag at 3.92 Å moves most, by 0.29 Å.", "By these energies the crystal can't form from O₂ at 1000 K and 1 bar (−1.10 eV for O), so the growth that needs the least of that gas is taken, whether or not it is the best.", "At a charge of 0 the defect can capture a hole from the valence-band top, which frees 2.60 eV. The atoms then move, by 5.4 amu^½ Å in mass-weighted distance, and give 0.52 eV to phonons, so the emission peaks at 2.07 eV. Of that relaxation, 0.19 eV is the correction for the cell's size, mostly for the ions' polarisation beyond it. The motion and its forces are only those within the cell. By the forces that set off that motion, the phonons' mean energy is 69 meV, and so the Huang–Rhys factor is 7.6. That makes the band 0.45 eV wide at half its height in the cold, and 0.48 eV at 300 K. The two states' parabolas cross 2.1 eV up, which is the classical barrier to capture without light. Any error in HSE06's gap passes into these energies. Stiff modes rule the phonons' mean energy, and far softer ones the atoms' motion, so that Huang–Rhys factor can't be trusted. This isn't the light of a transition within Ag's own d or f shells, which wasn't calculated. The hole is taken from its band's edge, though by this method it first traps itself in this crystal, by 0.35 eV, which would lower the zero-phonon line by as much. In our tests in GaN, this method's emission peaks were 0.15 to 0.9 eV too low.", "By this method an electron also traps itself in the perfect crystal, by 0.28 eV, so no more than the rest of its depth binds it to the defect.", "With the Fermi level less than 0.84 eV above the valence-band top its energy is below zero, so it would form until it had pushed the Fermi level back.", "Another form of this crystal is 2 meV per atom lower, so this one may be unstable to a distortion that this supercell can't hold."]}, "run_times": {"this_property": ["Our DFT code, r²SCAN single point (22 atoms, 36 k-points): 15 s on 4 vCPUs (AMD EPYC).", "Our DFT code, HSE06 single point with band energies (22 atoms, 36 k-points, bands at 2 k-points): 2.8 min on 16 vCPUs (AMD EPYC).", "Our DFT code, r²SCAN single point with band energies (22 atoms, 64 k-points, bands at 4 k-points): 10 s on 16 vCPUs (AMD EPYC).", "Our DFT code, r²SCAN DFPT Γ-point phonons, permittivity and Born charges with their ground state (22 atoms, 64 k-points, further k-points of its own for the field's response): 92 s on 16 vCPUs (AMD EPYC).", "pydefect, finite-size charge corrections, 17 runs: 2 to 6 s each on 4 vCPUs (AMD EPYC), summing to 61 s.", "Our DFT code, r²SCAN single point, 3 runs (1 k-point): from 36 s to 88 s (both of those: 89 atoms, charged cell) on 4 vCPUs (Intel Xeon), summing to 3.0 min.", "Our DFT code, r²SCAN single point with band energies (22 atoms, 64 k-points, bands at 14 k-points): 48 s on 4 vCPUs (Intel Xeon).", "Its runs, timed or not, include those on the perfect crystal, and any on an element, but not those behind its hull of competing phases."]}}